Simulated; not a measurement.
{"formula": "Rb2TeSe4", "space_group": "C2/m", "property": "phonon spectrum", "method": {"name": "harmonic phonons by finite displacements in r²SCAN+rVV10", "program": "The DFT code for the forces and phonopy 4.13 for the interpolation, with our own scripts for the force constants and sums", "known_error": "In our tests of r²SCAN on insulators without moments, the highest optical frequency at Γ, without any longitudinal shift, was typically 1.3% from the measured one (91 crystals) and the entropy at 298 K 1.2% (62), with nine in ten within about 6 and 4%, but one soft polar mode was 30% too low."}, "notes": ["The force constants are from frozen waves at 6 distinct wavevectors, on a superlattice that is at least 10 Å across.", "The LO–TO splitting is from Born charges and ε∞ found by perturbation theory with r²SCAN.", "The sums over the modes are given whether or not the crystal survives to each temperature, and leave out anharmonicity and thermal expansion.", "An instability between the calculated wavevectors could be missed, as could a weak one to a uniform strain.", "The Debye temperature is that of a Debye spectrum with the same mean frequency, and can lie far from the usual one, which rests on the sound waves.", "Wavevectors q are in the reciprocal axes of the conventional cell.", "The values leave out spin–orbit coupling.", "The remaining notes are on the crystal's structure and ground state.", "Without spin–orbit coupling, a narrow gap in r²SCAN+rVV10 of a compound of Sb, Te, Hg or Tl can be too wide as well as too narrow."], "caution": "Some of these results are doubtful; see the notes after them.", "structure": {"cell": {"a": 10.995, "b": 8.561, "c": 5.283, "beta": 116.24}, "sites": [["Rb", "4i", 0.3235, 0, 0.6662], ["Te", "2a", 0, 0, 0], ["Se", "8j", 0.0849, 0.2373, 0.7381]], "relaxed_in": "r²SCAN+rVV10", "starting_structure": "a calculated one from the Materials Project"}, "values": {"has_imaginary_modes": false, "highest_frequency_cm-1": 257, "optical_frequencies_at_gamma_cm-1": [41, 64, 64, 66, 69, 69, 75, 97, 101, 108, 113, 121, 127, 127, 147, 148, 250, 256], "frequencies_at_zone_boundary_cm-1": {"q = (1/2, 1/2, 0)": [29, 39, 39, 48, 48, 64, 68, 71, 77, 87, 90, 96, 105, 113, 116, 129, 140, 144, 151, 253, 253], "q = (1, 0, 0)": [38, 40, 41, 52, 62, 64, 66, 80, 80, 90, 95, 100, 106, 106, 112, 128, 137, 137, 150, 249, 257], "q = (1/2, 1/2, 1/2)": [43, 45, 50, 56, 57, 64, 71, 75, 82, 82, 95, 97, 101, 110, 117, 120, 128, 141, 148, 249, 253], "q = (0, 0, 1/2)": [43, 45, 48, 49, 51, 54, 58, 71, 75, 80, 94, 98, 107, 116, 119, 124, 132, 143, 152, 246, 256], "q = (1, 0, 1/2)": [44, 47, 51, 66, 66, 70, 71, 82, 84, 87, 91, 93, 95, 100, 109, 123, 129, 143, 153, 250, 252]}, "dispersion_cm-1": {"(ζ, 0, 0)": {"ζ = 0": [0, 0, 0, 41, 64, 64, 66, 69, 69, 81, 99, 101, 108, 120, 121, 127, 127, 147, 148, 250, 256], "ζ = 1/4": [13, 15, 21, 43, 65, 65, 67, 69, 69, 82, 100, 100, 108, 118, 119, 127, 129, 144, 149, 251, 255], "ζ = 1/2*": [14, 22, 38, 43, 61, 70, 71, 71, 72, 85, 99, 99, 109, 113, 116, 123, 134, 144, 149, 252, 253], "ζ = 3/4*": [32, 32, 42, 49, 60, 67, 69, 76, 77, 90, 94, 100, 107, 111, 111, 126, 136, 140, 150, 250, 256], "ζ = 1": [38, 40, 41, 52, 62, 64, 66, 80, 80, 90, 95, 100, 106, 106, 112, 128, 137, 137, 150, 249, 257]}, "(0, ζ, 0)": {"ζ = 0": [0, 0, 0, 41, 64, 66, 67, 69, 69, 75, 97, 101, 113, 118, 121, 127, 147, 148, 155, 250, 256], "ζ = 1/4*": [13, 23, 26, 43, 56, 61, 68, 69, 76, 78, 92, 101, 112, 117, 119, 129, 144, 148, 154, 250, 256], "ζ = 1/2*": [26, 34, 39, 48, 55, 61, 65, 68, 82, 85, 87, 100, 107, 113, 116, 131, 138, 149, 150, 249, 256], "ζ = 3/4*": [35, 36, 42, 51, 59, 63, 65, 75, 82, 91, 92, 101, 102, 108, 113, 130, 135, 143, 150, 249, 256], "ζ = 1": [38, 40, 41, 52, 62, 64, 66, 80, 80, 90, 95, 100, 106, 106, 112, 128, 137, 137, 150, 249, 257]}, "(0, 0, ζ)": {"ζ = 0": [0, 0, 0, 41, 64, 64, 68, 69, 69, 75, 101, 108, 110, 121, 127, 127, 138, 147, 148, 250, 256], "ζ = 1/8*": [12, 13, 27, 43, 62, 62, 66, 69, 72, 75, 100, 108, 110, 118, 119, 133, 137, 144, 150, 251, 254], "ζ = 1/4*": [25, 27, 46, 49, 57, 60, 63, 68, 73, 75, 98, 106, 110, 113, 115, 134, 136, 142, 152, 251, 253], "ζ = 3/8*": [36, 41, 46, 51, 54, 58, 60, 72, 74, 76, 95, 100, 108, 115, 116, 130, 133, 142, 152, 247, 255], "ζ = 1/2": [43, 45, 48, 49, 51, 54, 58, 71, 75, 80, 94, 98, 107, 116, 119, 124, 132, 143, 152, 246, 256]}}, "density_of_states": {"bin_width_cm-1": 20, "percent_of_modes": [1, 7, 15, 20, 12, 17, 10, 9, 0, 0, 0, 0, 10]}, "mean_frequency_cm-1": 103, "mean_frequency_by_element_cm-1": {"Rb": 74, "Te": 95, "Se": 120}, "debye_temperature_of_the_mean_frequency_K": 198, "widest_gap_cm-1": 87, "branch_groups": [{"branches": 19, "range_cm-1": [0, 159], "kinetic_energy_percent": {"Se": 53, "Rb": 32, "Te": 16}}, {"branches": 2, "range_cm-1": [246, 257], "kinetic_energy_percent": {"Se": 100}}], "zero_point_energy_meV_per_atom": 19.2, "vibrational_free_energy_meV_per_atom": {"50 K": 17, "100 K": 9, "200 K": -22, "298 K": -64, "600 K": -239, "1000 K": -531}, "vibrational_entropy_J_per_K_mol_atoms": {"50 K": 9.4, "100 K": 21.4, "200 K": 36.8, "298 K": 46.4, "600 K": 63.6, "1000 K": 76.3}, "isochoric_heat_capacity_J_per_K_mol_atoms": {"50 K": 13.8, "100 K": 20.4, "200 K": 23.5, "298 K": 24.3, "600 K": 24.8, "1000 K": 24.9}, "isochoric_specific_heat_at_298_K_J_per_g_K": 0.277, "mean_on_site_force_constant_N_per_m": {"Rb": 31, "Te": 81, "Se": 89}, "rms_displacement_along_one_axis_at_298_K_Å": null, "rms_displacement_along_one_axis_at_0_K_Å": null, "rms_displacement_by_axis_at_298_K_Å": null}, "ground_state": {"method": "r²SCAN+rVV10", "program": "dft", "energy_above_hull_meV_per_atom": 0, "magnetic_order": "none"}, "notes_on_the_results": {"notes": ["No mode is imaginary at the wavevectors that were calculated. Between them the interpolation dips to 6i cm⁻¹ in a few modes, which is probably its own error. Calculated directly at q = (1/4, 0, 0), where it gave 6i, the lowest mode is 13 cm⁻¹.", "The optical frequencies at Γ are without the shift of the longitudinal modes, which takes none above the highest.", "The zone's boundary is listed only where a wave doubles the cell. The softest mode there has 54% of its kinetic energy on Se, 26% on Te and 20% on Rb.", "The displacements are unsettled and may be far off, and the sums at 50 to 200 K are less sure than the rest, since they rest on the longest waves, which the interpolation makes too soft.", "The dispersion's lines are in the reciprocal axes of the conventional cell, and run from Γ up to the wave that doubles the primitive cell. A point with * is interpolated, which is least sure for the lowest branches, and can make a real mode imaginary. At ζ = 0 the longitudinal modes have their shift for that direction. Here the interpolation may well make the lowest modes too soft."]}, "run_times": {"this_property": ["r²SCAN+rVV10 single point, 63 runs: from 11 s (7 atoms, 144 k-points) to 4.3 min (56 atoms, 18 k-points) on 4 vCPUs, summing to 46 min.", "r²SCAN+rVV10 single point, 2 runs (56 atoms, 18 k-points): 4 to 5 s each on one H100 GPU.", "r²SCAN+rVV10 single point, 2 runs (56 atoms, 18 k-points): 52 to 64 s each on 16 vCPUs (AMD EPYC).", "r²SCAN DFPT permittivity and Born charges with their ground state (7 atoms, 96 k-points, further k-points of its own for the field's response): 92 s on 4 vCPUs (AMD EPYC 9R45).", "phonopy, phonon spectrum and thermal properties from given force constants (7 atoms): 2 s on 4 vCPUs (AMD EPYC).", "phonopy, phonon density of states from given force constants (7 atoms): 2 s on 4 vCPUs (AMD EPYC).", "phonopy, phonon dispersion from given force constants (7 atoms): 2 s on 4 vCPUs (AMD EPYC).", "Together these used 3.7 vCPU-hours and 9 s of an H100."]}}